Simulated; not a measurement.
{"formula": "CoPd12Au3", "space_group": "P4/mmm", "property": "Bader charges", "method": {"name": "r²SCAN, with Bader's analysis of the density", "program": "our DFT code", "known_error": "In our tests on over 100 crystals, our DFT code's and VASP's mean charges of an element differed by 0.01 e in the median, and by about 0.3 e at most, in perchlorates, where our DFT code's match a calculation with all the electrons."}, "notes": ["Sites are numbered by element in the order of the structure's list, and are given only where an element's atoms differ by 0.05 e or more.", "A Bader charge is not an oxidation state: in a salt it's usually smaller, and in an alloy it also counts how the atoms share the space.", "Our own script averages the atoms' charges, and gives any maximum of the density on a bond between two like atoms of a non-metal or metalloid to those atoms.", "Electrons between the atoms, as in an electride, count as an atom's unless the density has a maximum there.", "The values leave out spin–orbit coupling.", "The remaining notes are on the crystal's structure and ground state.", "r²SCAN puts the magnetic metals Cr, Fe and Co too low in energy beside many of their compounds, so one that has been made can seem unstable, most of all where that element is among its competing phases.", "r²SCAN can give a metal moments that are too large, or that the real one lacks, and can choose the wrong order."], "caution": "The crystal's structure or ground state is in some doubt; see the notes after the results.", "structure": {"cell": {"a": 3.931, "c": 15.779}, "sites": [["Co", "1a", 0, 0, 0], ["Pd", "1c", 0.5, 0.5, 0], ["Pd", "1d", 0.5, 0.5, 0.5], ["Pd", "2h", 0.5, 0.5, 0.2451], ["Pd", "4i", 0, 0.5, 0.1173], ["Pd", "4i", 0, 0.5, 0.3729], ["Au", "1b", 0, 0, 0.5], ["Au", "2g", 0, 0, 0.2457]], "relaxed_in": "r²SCAN", "starting_structure": "a calculated one from the Alexandria database"}, "values": {"mean_charges_e": {"Co": 0.62, "Pd": -0.01, "Au": -0.16}, "charges_of_unlike_sites_e": {"Pd1": -0.11, "Pd2": 0.05, "Pd3": 0.03, "Pd4": -0.09, "Pd5": 0.05}, "mean_basin_volumes_Å3": {"Co": 11.0, "Pd": 15.1, "Au": 17.2}}, "ground_state": {"method": "r²SCAN", "program": "our DFT code", "energy_above_hull_meV_per_atom": 9, "magnetic_order": "ferromagnetic", "kind_of_order_is_decided_in_this_method": false}, "notes_on_the_results": {"notes": ["The remaining notes are on the crystal's structure and ground state.", "The magnetic order is undecided, since the states that were compared may fill their orbitals differently."]}, "run_times": {"this_property": ["Our DFT code, r²SCAN single point with Bader charges (16 atoms, 864 k-points, spin-polarised): 3.0 min on 16 vCPUs (Intel Xeon)."]}}